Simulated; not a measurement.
{"formula": "BaCa2", "space_group": "Immm", "property": "magnetic moments under pressure", "method": {"name": "r²SCAN, from cells of slightly less and more volume with the shape and atoms relaxed, at 0 K", "program": "dft", "known_error": "In our tests of r²SCAN on three strongly magnetic metals, the net moment's fall with pressure was within 12% of the measured one in two of them, but three times too small in YFe₂, and in 29 crystals whose d ln m/d ln V was 1 or more, another meta-GGA found no magnetic order in half, and typically differed by a factor of two in the rest."}, "caution": "The crystal's structure or ground state is in some doubt; see the notes after the results.", "structure": {"cell": {"a": 4.11, "b": 5.92, "c": 12.378}, "sites": [["Ba", "2a", 0, 0, 0], ["Ca", "4i", 0, 0, 0.328]], "relaxed_in": "r²SCAN", "starting_structure": "a calculated one from the Alexandria database"}, "values": {"log_moment_slope_with_log_volume": 1.24, "hydrostatic_bulk_modulus_GPa": 12.8}, "ground_state": {"method": "r²SCAN", "program": "dft", "energy_above_hull_meV_per_atom": 34, "magnetic_order": "antiferromagnetic"}, "notes_on_the_results": {"notes": ["With 2% less and more volume (steps of 0.02 in ln V), and the shape and atoms relaxed, in the same magnetic order, the pressure changes by +0.26 and −0.25 GPa, which is a bulk modulus of 12.8 GPa. Each 1% of volume changes a by 0.38%, b by 0.21% and c by 0.40%.", "The integral of the spin density's size, which is 0.37 μB per atom, changes by −2.50% when squeezed and by +2.46% when stretched, so d ln m/d ln V is 1.24.", "The remaining notes are on the crystal's structure and ground state.", "The crystal lies 34 meV per atom above another structure of this formula, one built by analogy with a form of BaMg₂, in space group P6_3/mmc.", "Only some starts reach its moments, and DFT often gives such a metal moments that the real one lacks, so this one's may not be real."]}, "run_times": {"this_property": ["r²SCAN relaxation in a fixed cell, 9 runs (6 atoms, 288 k-points, spin-polarised): from 27 s (1 step) to 87 s (3 steps) on 16 vCPUs (Intel Xeon), summing to 7.2 min."]}}